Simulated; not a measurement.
{"formula": "La2PdS3", "space_group": "C2/c", "property": "lattice thermal conductivity", "of": {"temperature_K": 600}, "method": {"name": "the phonons' Boltzmann equation by relaxation times, with three-phonon and isotope scattering, and wave-like tunnelling between branches, on forces from r²SCAN+rVV10", "program": "The DFT code and phono3py 4.13, with our own scripts for the force constants", "known_error": "In our tests near 300 K, some in PBEsol, crystals that were too anharmonic for this method or had imaginary modes came out at 0.3 to 4 times the measured value."}, "notes": ["The crystal is taken as perfectly ordered, and any mixing of its elements on one kind of site, as in a solid solution, would usually lower the conductivity, and greatly if their masses differ widely.", "An element's sites are numbered in the order in which the structure lists them.", "Wavevectors q are in the reciprocal axes of the conventional cell.", "The remaining notes are on the crystal's structure and ground state.", "The gap in r²SCAN+rVV10 is typically 20 to 30% too narrow, by our tests."], "caution": "Some of these results are doubtful; see the notes after them.", "structure": {"cell": {"a": 12.976, "b": 7.177, "c": 7.251, "beta": 116.77}, "sites": [["La", "8f", 0.1434, 0.1957, 0.1595], ["Pd", "4e", 0, 0.507, 0.25], ["S", "4e", 0, 0.9447, 0.25], ["S", "8f", 0.1988, 0.4939, 0.4598]], "relaxed_in": "r²SCAN+rVV10", "starting_structure": "a calculated one from the Alexandria database"}, "values": {"conductivity_W_per_m_K": null}, "ground_state": {"method": "r²SCAN+rVV10", "program": "dft", "energy_above_hull_meV_per_atom": 92, "magnetic_order": "none"}, "notes_on_the_results": {"notes": ["The conductivity isn't settled, since the fitted force constants give imaginary phonons, among them a long sound wave of 5i cm⁻¹ at q = (0, 1/7, 0) (in the Brillouin zone of C2/c), with 52% of its kinetic energy on La, 31% on Pd and 17% on S (12% on S2), which may be the fit's error or a real instability.", "With the imaginary modes simply left out, phono3py gives 1.3 W/(m K) at 600 K, as a mean over directions, with principal values from 1.0 to 1.7. That is by relaxation times and tunnelling, and without four-phonon scattering. It may be far off, and counts as no value. In our test in DFT, five real crystals with modes of up to 110i cm⁻¹ came out at 0.3 to 1.9 times their measured conductivities.", "A separate calculation of its harmonic spectrum, by frozen waves, found no imaginary mode at its own wavevectors."]}, "run_times": {"this_property": ["Drawing of randomly displaced supercells: 1 s on 4 vCPUs (AMD EPYC).", "r²SCAN+rVV10 single point, 122 runs: from 6 s (36 atoms, 2×2×2 k-mesh) to 62 s (60 atoms, 12 k-points) on 16 vCPUs, summing to 40 min.", "r²SCAN DFPT permittivity and Born charges with their ground state (12 atoms, 96 k-points, further k-points of its own for the field's response): 74 s on 16 vCPUs (Intel Xeon).", "phono3py, harmonic phonons, after a fit of force constants to given forces (12 atoms, 810 q-points): 60 s on 16 vCPUs (Intel Xeon).", "phono3py, phonon Boltzmann transport by relaxation times with three-phonon scattering, after a fit of force constants to given forces (12 atoms, 810 q-points): 4.1 min on 16 vCPUs (Intel Xeon).", "Together these used 12 vCPU-hours."]}}